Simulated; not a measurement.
{"title": "On amorphous SiO₂ with 1.4 free OH per nm², PCl₃ hands one Cl to one Si atom, while the rest of it bonds to an O atom", "sort": "barrier of a ligand's transfer to an oxide", "process": "A model of a step in thermal atomic layer etching. Materials and reagents are varied systematically, so this pair needn't be a known or workable etch.", "equation": "O* + PCl₃ → O–PCl₂* + Cl*", "notation": "A star marks what is bound to the surface. Each gas is the one written molecule, though some would condense or form dimers, as those of Al and Ga do strongly.", "surface": "amorphous SiO₂ with 1.4 free OH per nm². The reacting atom is one of the top Si atoms, chosen for its low coordination. It starts with 4 O as neighbours. Only paths that hand the ligand to that atom were searched.", "series": [{"series": "On oxides, PCl₃ hands one Cl to a metal atom, while the rest of it bonds to an O atom", "what_changes": "the surface", "here": "amorphous SiO₂ with 1.4 free OH per nm²"}, {"series": "On amorphous SiO₂ with 1.4 free OH per nm², a reagent hands one Cl to one Si atom, while the rest of it bonds to an O atom", "what_changes": "the reagent", "here": "PCl₃"}], "method": {"slab": "The slab was cut from a glass that the learned potential PET-MAD-S 1.6 quenched from the melt, and that r²SCAN+rVV10 relaxed to zero stress. Its lower part is held, and the cut bonds there are capped with H or OH. That potential chose which silanols to condense, and annealed the top, and r²SCAN+rVV10 then chose among several forms. For this record DFT relaxed all but the 34 held atoms of the slab's 95 (Si₂₉H₈O₅₈), in a periodic cell of 12.05 by 12.04 Å at 91° (1.45 nm²) that is 27.5 Å high.", "dft": "Plane-wave PAW DFT, with a cutoff of 540 eV (around which the plane waves fade out), the Γ point alone, Gaussian smearing of 0.02 eV and a dipole correction. Each gas is one molecule in a box, at the same cutoff. Structures were converged on r²SCAN+rVV10's own forces, to 0.03 eV/Å unless a doubt says otherwise, by our optimiser, in which a learned potential only chooses the next point. Each energy is then a single point with a search for lower electronic states, magnetic ones included. The values in HSE06-D3(BJ), rev-vdW-DF2, RPBE and ωB97M-V are such single points on r²SCAN+rVV10's structures, and not those methods' own minima or saddles. RPBE has no dispersion term, so can put a state that dispersion binds, as it does a large adsorbed molecule, far too high.", "search": "Paths were searched with the potential PET-MAD (PET-MAD-S 1.6, learned from r²SCAN without spin), with D3(BJ) added. From 12 choices of reacting atoms it relaxed 224 poses with the bonds half made, tried to climb from 32 of them to saddles, and drove the bonds from 20 other starts, and found 12 paths, repeats included. The choices were of these sorts: P goes to a terminal O of the same Si atom; P goes to a bridging O of the same Si atom. 4 of the lowest paths were then tried in DFT. The record gives one that runs downhill from the gas if there is one, and otherwise the lowest, preferring those without side reactions. Each saddle has a negative curvature in DFT, and was followed down on both sides. A lower path, or another reaction altogether, may exist. Any barrier between the gas and the path's start wasn't searched for in DFT. DFT relaxed the adsorbed complex from a given start, which came from a separate calculation of how this gas splits on this face.", "clusters": "A value “on a cluster” is the slab's in ωB97M-V, plus the named method's less ωB97M-V's on H6Cl3O4PSi2, which is cut from each structure around the reacting atoms, with H on its 5 cut bonds. A gas is its own cluster. Those runs are the DFT code's, all-electron and scalar-relativistic, with the functionals in x2c-TZVPPall with added diffuse functions, and with no counterpoise correction. CCSD(T) is on restricted Hartree–Fock orbitals, with a frozen core and frozen natural orbitals, in x2c-TZVPPall, and MP2 adds the step to x2c-QZVPPall with diffuse functions, without extrapolating. Whatever the cluster leaves out, such as most of a molecule's binding by dispersion, stays the hybrid's. As a test of the cut, the change from r²SCAN+rVV10 to ωB97M-V in the barrier differs by 0.00 eV between cluster and slab, or 0% of that value.", "zero_point_terms": "They are harmonic, from the vibrations of 11 atoms at and around the reacting bonds, with all the others held.", "warnings": "The optimiser's points go through the program's interface for dynamics, which can warn of a trajectory's energy whenever the search jumps to an unrelated structure. A real change of electronic state at a given structure shows against its single point, and is then listed as a doubt."}, "known_errors": ["This sort of step hasn't been checked against measurements on surfaces.", "A search with twice the effort and another seed led DFT to a highest saddle or a product over 0.1 eV lower in 8 of 28 repeated cases (by up to 1.19 eV), and to another sort of outcome in 3. On bare oxides alone, it found a lower one in 4 of 7. A finer k-mesh changed 14 cases' energies by 0.003 eV on average (0.4% of their mean size), and by at most 0.01.", "Molecules and crystals passed our check of the changes between like cases, against measured or tabulated enthalpies, which include the vibrations that these energies lack. r²SCAN+rVV10's mean errors, with their shares of the enthalpies' mean size, were 0.17 eV (5%) for 19 sublimations of halides, 0.10 eV (9%) for 13 gaseous dimers and adducts, 0.31 eV (33%) for 9 gas reactions that each exchange two to four F for Cl (half of it from InF₃ alone) and 0.33 eV (35%) for 4 reactions that form gaseous acetylacetonates. In the first two groups its values mostly lie above the enthalpies. On r²SCAN+rVV10's structures the four shares were 4, 8, 50 and 52% in HSE06-D3(BJ); 11, 10, 39 and 46% in rev-vdW-DF2; 43, 42, 41 and 53% in RPBE; 4, 5, 35 and 24% in ωB97M-V.", "Energies are electronic ones, extrapolated to no smearing, with no zero-point, thermal or entropy terms and no spin–orbit coupling. They hold for this slab and coverage, and the slab's size wasn't varied for this case.", "Products in which the halogen has also taken the site of one of the surface's O weren't sought, so the series leave out the few that turned up. "], "doubts": ["This is one patch of 1.5 nm² of one glass, whose sites differ from each other and from other patches'. It has strained small rings, and hollows about 5 Å deep. Its two silanols are a vicinal pair, with no hydrogen bond. One top Si is strongly flattened, and may be unusually reactive.", "The reacting Si is in a strained three-membered ring, so it's probably more reactive than most of a silica surface."], "reacting_bonds": {"site_and_mechanism": "P goes to a bridging O of the same Si atom", "bonds_to_form": ["Cl98–Si79", "P96–O80"], "bonds_to_break": ["P96–Cl98"], "bonds_free_to_break_or_stay": ["O80–Si79"]}, "outcome": "One saddle was found on the path.", "values": [{"quantity": "barrier", "definition": "The energy of the saddle less that of the adsorbed complex. The path itself starts 0.18 eV above the latter, and no barrier between those two was calculated.", "eV": {"r²SCAN+rVV10": 1.54, "CCSD(T) on a cluster": 1.85, "HSE06-D3(BJ)": 1.7, "rev-vdW-DF2": 1.49, "RPBE": 1.6, "ωB97M-V": 1.73}, "agreement": "The slab's 4 methods with dispersion span 0.24 eV, or 16% of r²SCAN+rVV10's value.", "zero_point_term_to_add_eV": {"r²SCAN+rVV10": -0.01}}, {"quantity": "saddle's energy from the gas", "definition": "The energy of the saddle less that of the reactants apart. It's negative where the saddle lies below the gas's level.", "eV": {"r²SCAN+rVV10": 0.93, "CCSD(T) on a cluster": 1.18, "HSE06-D3(BJ)": 0.96, "rev-vdW-DF2": 0.95, "RPBE": 2.03, "ωB97M-V": 1.05}, "agreement": "The slab's 4 methods with dispersion agree on the sign, and span 0.12 eV, or 13% of r²SCAN+rVV10's value. RPBE, without dispersion, has the same sign as r²SCAN+rVV10.", "zero_point_term_to_add_eV": {"r²SCAN+rVV10": 0.02}}, {"quantity": "reverse barrier", "definition": "The energy of the saddle less that of the path's end.", "eV": {"r²SCAN+rVV10": 2.54, "CCSD(T) on a cluster": 2.79, "HSE06-D3(BJ)": 2.63, "rev-vdW-DF2": 2.22, "RPBE": 2.33, "ωB97M-V": 2.68}, "agreement": "The slab's 4 methods with dispersion span 0.46 eV, or 18% of r²SCAN+rVV10's value.", "zero_point_term_to_add_eV": {"r²SCAN+rVV10": -0.03}}, {"quantity": "largest rise", "definition": "Each method's own largest rise from one state to a later one, between the reactants and the products, among the states that it calculated. In r²SCAN+rVV10 it's from the adsorbed complex to the saddle.", "eV": {"r²SCAN+rVV10": 1.54, "CCSD(T) on a cluster": 1.85, "HSE06-D3(BJ)": 1.7, "rev-vdW-DF2": 1.49, "RPBE": 2.03, "ωB97M-V": 1.73}, "agreement": "The slab's 4 methods with dispersion span 0.24 eV, or 16% of r²SCAN+rVV10's value.", "zero_point_term_to_add_eV": {"r²SCAN+rVV10": -0.01}}, {"quantity": "adsorption energy", "definition": "The energy of the adsorbed complex less that of the reactants apart. It's negative where the gas binds, before it reacts. Only places near the reacting sites were searched.", "eV": {"r²SCAN+rVV10": -0.61, "CCSD(T) on a cluster": -0.67, "HSE06-D3(BJ)": -0.74, "rev-vdW-DF2": -0.55, "RPBE": 0.43, "ωB97M-V": -0.68}, "agreement": "The slab's 4 methods with dispersion agree on the sign, and span 0.19 eV, or 31% of r²SCAN+rVV10's value. RPBE, without dispersion, has the opposite sign to r²SCAN+rVV10.", "zero_point_term_to_add_eV": {"r²SCAN+rVV10": 0.02}}, {"quantity": "reaction energy", "definition": "The energy of the path's end less that of the reactants apart. It's negative where the step releases energy. The product is the minimum in which this path ends, and may not be the lowest.", "eV": {"r²SCAN+rVV10": -1.61, "CCSD(T) on a cluster": -1.6, "HSE06-D3(BJ)": -1.68, "rev-vdW-DF2": -1.27, "RPBE": -0.3, "ωB97M-V": -1.63}, "agreement": "The slab's 4 methods with dispersion agree on the sign, and span 0.41 eV, or 25% of r²SCAN+rVV10's value. RPBE, without dispersion, has the same sign as r²SCAN+rVV10.", "zero_point_term_to_add_eV": {"r²SCAN+rVV10": 0.04}}, {"quantity": "reaction energy to the lowest product found", "definition": "The same equation's energy, to the lowest product of a separate search over sites and conformers, which a learned potential proposed and DFT relaxed. No path to that product was calculated. This case's series take this value. Its route or site: P goes to a bridging O of the same Si atom. In it Si79 is bonded to O94, O70, O68 and Cl99; O80 is bonded to P96 and Si75; P96 is bonded to O80, Cl97 and Cl98; Cl99 is bonded to Si79.", "eV": {"r²SCAN+rVV10": -1.74, "HSE06-D3(BJ)": -1.82, "rev-vdW-DF2": -1.42, "RPBE": -0.39, "ωB97M-V": -1.77}, "agreement": "The slab's 4 methods with dispersion agree on the sign, and span 0.40 eV, or 23% of r²SCAN+rVV10's value. RPBE, without dispersion, has the same sign as r²SCAN+rVV10."}], "rate_constants": {"about": "log₁₀ of rates in s⁻¹ over one saddle at one site, by harmonic transition-state theory. Each takes its method's energies, and r²SCAN+rVV10's quantum vibrations of the atoms that the zero-point terms cover, with those under 50 cm⁻¹ raised to that. The spread is that of the methods with dispersion. It isn't the whole error, since tunnelling, other paths, anharmonic motion and the other atoms' entropy are left out. None is given where a barrier is too low for the theory, or from a molecule that the method binds by under 3kT. They haven't been checked against measurements, and aren't rates of growth or etching.", "tables": [{"of": "From the gas over the saddle. It's for a free site and an ideal gas at 1 Torr, and holds while adsorbed molecules mostly desorb again. None is given where they would mostly fill the site.", "rates": [{"celsius": 150, "log10_per_second": {"r²SCAN+rVV10": -11.4, "CCSD(T) on a cluster": -14.4, "HSE06-D3(BJ)": -11.7, "rev-vdW-DF2": -11.6, "RPBE": -24.5, "ωB97M-V": -12.8}, "spread_in_decades": 3.0}, {"celsius": 250, "log10_per_second": {"r²SCAN+rVV10": -9.1, "CCSD(T) on a cluster": -11.5, "HSE06-D3(BJ)": -9.4, "rev-vdW-DF2": -9.3, "RPBE": -19.7, "ωB97M-V": -10.2}, "spread_in_decades": 2.4}, {"celsius": 350, "log10_per_second": {"r²SCAN+rVV10": -7.5, "CCSD(T) on a cluster": -9.6, "HSE06-D3(BJ)": -7.7, "rev-vdW-DF2": -7.7, "RPBE": -16.4, "ωB97M-V": -8.5}, "spread_in_decades": 2.1}]}, {"of": "From the adsorbed complex over the saddle. The molecule can desorb instead, so this doesn't rank gases by how readily they react.", "rates": [{"celsius": 150, "log10_per_second": {"r²SCAN+rVV10": -6.6, "CCSD(T) on a cluster": -10.3, "HSE06-D3(BJ)": -8.5, "rev-vdW-DF2": -6.0, "RPBE": null, "ωB97M-V": -8.8}, "spread_in_decades": 4.3}, {"celsius": 250, "log10_per_second": {"r²SCAN+rVV10": -3.1, "CCSD(T) on a cluster": -6.1, "HSE06-D3(BJ)": -4.6, "rev-vdW-DF2": -2.6, "RPBE": null, "ωB97M-V": -4.8}, "spread_in_decades": 3.5}, {"celsius": 350, "log10_per_second": {"r²SCAN+rVV10": -0.7, "CCSD(T) on a cluster": -3.2, "HSE06-D3(BJ)": -2.0, "rev-vdW-DF2": -0.3, "RPBE": null, "ωB97M-V": -2.2}, "spread_in_decades": 2.9}]}, {"of": "Backwards from the path's end over the saddle.", "rates": [{"celsius": 150, "log10_per_second": {"r²SCAN+rVV10": -17.6, "CCSD(T) on a cluster": -20.6, "HSE06-D3(BJ)": -18.7, "rev-vdW-DF2": -13.8, "RPBE": -15.1, "ωB97M-V": -19.3}, "spread_in_decades": 6.8}, {"celsius": 250, "log10_per_second": {"r²SCAN+rVV10": -11.8, "CCSD(T) on a cluster": -14.3, "HSE06-D3(BJ)": -12.8, "rev-vdW-DF2": -8.8, "RPBE": -9.8, "ωB97M-V": -13.2}, "spread_in_decades": 5.5}, {"celsius": 350, "log10_per_second": {"r²SCAN+rVV10": -7.9, "CCSD(T) on a cluster": -10.0, "HSE06-D3(BJ)": -8.7, "rev-vdW-DF2": -5.4, "RPBE": -6.3, "ωB97M-V": -9.1}, "spread_in_decades": 4.6}]}]}, "states": {"about": "All of these are r²SCAN+rVV10's, unless a key names another method. An atom's number is its place in the cell, and a bonded neighbour is any atom within about 1.3 times the sum of the covalent radii, which at a saddle can be a mere contact. Energies count from the surface before the step, with any arriving gas far away. An imaginary wavenumber is from DFT's curvature along a direction that the optimiser's model gave, so its size is a lower limit. Stiff vibrations are the harmonic ones above 1300 cm⁻¹, of the atoms around the reacting bonds alone. A slab's gap and edges are those of the whole thin slab at its k-points, surface states and underside included, so they aren't the material's own. Where a molecule has no bound empty level, its LUMO is a state of its box. The dipole is the whole cell's, and is positive where its positive end is on top.", "in_order": [{"state": "the surface before the step", "is": "a minimum", "lengths_Å": {"O80–Si79": 1.67}, "stiff_vibrations_per_cm": [3891], "bonded_neighbours_Å": {"Si79": "O94 1.62, O70 1.62, O68 1.65, O80 1.67", "O80": "Si75 1.67, Si79 1.67"}, "bader_charges_e": {"Si79": 3.34, "O80": -1.67}, "gap_eV": {"r²SCAN+rVV10": 5.78, "HSE06-D3(BJ)": 6.88}, "band_edges_from_the_vacuum_eV": {"r²SCAN+rVV10": {"highest_filled": -7.84, "lowest_empty": -2.07}, "HSE06-D3(BJ)": {"highest_filled": -8.77, "lowest_empty": -1.89}}, "dipole_e_Å": -0.31}, {"state": "the arriving gas", "is": "a molecule of PCl₃", "lengths_Å": {"P96–Cl98": 2.06}, "bonded_neighbours_Å": {"P96": "Cl98 2.06, Cl97 2.06, Cl99 2.06", "Cl98": "P96 2.06"}, "bader_charges_e": {"P96": 1.64, "Cl98": -0.55}, "homo_lumo_gap_eV": {"r²SCAN+rVV10": 5.21, "HSE06-D3(BJ)": 6.04}}, {"state": "the adsorbed complex", "is": "a minimum off the path, the lowest that was found with the gas whole, which may lie at another site", "energy_eV": -0.61, "lengths_Å": {"P96–Cl98": 2.05, "Cl99–H92": 2.58, "P96–O56": 3.14}, "stiff_vibrations_per_cm": [3861], "bonded_neighbours_Å": {"O56": "Si62 1.65, Si41 1.65", "H92": "O91 0.96", "P96": "Cl98 2.05, Cl97 2.06, Cl99 2.08", "Cl98": "P96 2.05", "Cl99": "P96 2.08"}, "bader_charges_e": {"O56": -1.68, "H92": 0.61, "P96": 1.63, "Cl98": -0.54, "Cl99": -0.54, "sum over the atoms from the gas": 0.02}, "gap_eV": {"r²SCAN+rVV10": 5.02, "HSE06-D3(BJ)": 5.9}, "dipole_e_Å": -0.34}, {"state": "the path's start", "is": "a minimum", "energy_eV": -0.43, "lengths_Å": {"Cl98–Si79": 3.89, "P96–O80": 3.08, "P96–Cl98": 2.06, "O80–Si79": 1.68}}, {"state": "the saddle", "is": "a saddle", "energy_eV": 0.93, "lengths_Å": {"Cl98–Si79": 2.28, "P96–O80": 2.15, "P96–Cl98": 2.24, "O80–Si79": 2.27}, "angles_deg": {"P96–Cl98–Si79": 103, "O80–Si79–Cl98": 72, "Cl98–P96–O80": 75, "Si79–O80–P96": 106}, "imaginary_wavenumber_per_cm": 174, "stiff_vibrations_per_cm": [3817], "bonded_neighbours_Å": {"Si79": "O94 1.61, O70 1.63, O68 1.64, O80 2.27, Cl98 2.28", "O80": "Si75 1.62, Si79 2.27, P96 2.15", "P96": "Cl99 2.03, Cl97 2.17, Cl98 2.24, O80 2.15", "Cl98": "P96 2.24, Si79 2.28"}, "bader_charges_e": {"Si79": 3.25, "O80": -1.51, "P96": 1.53, "Cl98": -0.56, "sum over the atoms from the gas": -0.08}, "gap_eV": {"r²SCAN+rVV10": 3.51, "HSE06-D3(BJ)": 4.43}, "dipole_e_Å": -0.53}, {"state": "the path's end", "is": "a minimum", "energy_eV": -1.61, "lengths_Å": {"Cl98–Si79": 2.07, "P96–O80": 1.62, "P96–Cl98": 4.18, "O80–Si79": 3.42}, "stiff_vibrations_per_cm": [3781], "bonded_neighbours_Å": {"Si79": "O70 1.60, O94 1.61, O68 1.63, Cl98 2.07", "O80": "P96 1.62, Si75 1.65", "P96": "O80 1.62, Cl99 2.06, Cl97 2.08", "Cl98": "Si79 2.07"}, "bader_charges_e": {"Si79": 3.28, "O80": -1.62, "P96": 1.89, "Cl98": -0.79, "sum over the atoms from the gas": -0.01}, "gap_eV": {"r²SCAN+rVV10": 5.18, "HSE06-D3(BJ)": 5.96}, "dipole_e_Å": -0.58}]}, "structures": {"about": "Positions in Å of the reacting groups and the atoms that hold them, with the vacuum along +z. The minima and saddles are r²SCAN+rVV10's. The slab is periodic in its plane, so two bonded atoms may be printed a cell apart.", "the path's start": "O68 11.74 6.11 13.35; O70 9.79 6.12 15.09; Si75 13.25 8.57 14.41; Si79 11.40 6.32 14.95; O80 12.15 7.76 15.38; O94 12.05 5.16 15.86; P96 11.06 10.24 16.85; Cl97 10.23 12.10 17.27; Cl98 9.34 9.12 16.71; Cl99 11.71 9.70 18.71", "the saddle": "O68 11.75 6.33 13.56; O70 9.70 5.61 14.93; Si75 13.42 8.68 14.50; Si79 11.09 6.43 15.05; O80 12.52 8.07 15.69; O94 11.80 5.68 16.29; P96 11.31 9.61 16.58; Cl97 9.65 10.84 17.23; Cl98 9.88 8.32 15.44; Cl99 11.45 8.55 18.32", "the path's end": "O68 11.54 6.10 13.25; O70 9.56 5.13 14.79; Si75 13.41 8.76 14.61; Si79 10.80 6.15 14.70; O80 12.90 8.43 16.14; O94 11.82 5.79 15.89; P96 13.04 9.27 17.52; Cl97 12.06 11.03 17.01; Cl98 9.99 8.04 14.95; Cl99 11.56 8.30 18.58"}, "run_times": ["search for a molecule's low forms with the learned potential OrbMol-v2 (4 atoms): 13 s on 8 vCPUs (Intel Xeon).", "search for the step's paths with the learned potential PET-MAD and D3(BJ) (99 atoms): 2,785 s on 16 vCPUs (Intel Xeon).", "r²SCAN+rVV10 relaxation, with the learned potential PET-MAD choosing the steps, 11 runs (95 to 99 atoms): 40 to 141 s each on 16 vCPUs (AMD EPYC, AMD EPYC 9755, Intel Xeon).", "r²SCAN+rVV10 single point, with a search for lower electronic states, 14 runs (95 to 99 atoms): 41 to 244 s each on 16 vCPUs (AMD EPYC, AMD EPYC 9755, Intel Xeon).", "r²SCAN+rVV10 relaxation of a molecule in the DFT code, with the learned potential PET-MAD choosing the steps (4 atoms): 23 s on 8 vCPUs (AMD EPYC).", "r²SCAN+rVV10 single point of a molecule in the DFT code, with a search for lower electronic states (4 atoms): 28 s on 8 vCPUs (AMD EPYC).", "r²SCAN+rVV10 search for saddles and their ends in the DFT code, with the learned potential PET-MAD choosing the steps (99 atoms): 746 s on 16 vCPUs (Intel Xeon).", "search for the lowest product with the learned potential PET-MAD and D3(BJ) (99 atoms): 497 s on 16 vCPUs (Intel Xeon).", "rev-vdW-DF2 single point, with a search for lower electronic states, 3 runs (95 to 99 atoms): 44 to 84 s each on 16 vCPUs (AMD EPYC, AMD EPYC 9755, Intel Xeon).", "RPBE single point, with a search for lower electronic states, 3 runs (95 to 99 atoms): 34 to 65 s each on 16 vCPUs (AMD EPYC, AMD EPYC 9755, Intel Xeon).", "HSE06-D3(BJ) single point, with a search for lower electronic states, 2 runs (99 atoms): 13 to 17 s each on one H100.", "ωB97M-V single point, with a search for lower electronic states, 2 runs (99 atoms): 27 s each on one H100.", "rev-vdW-DF2 single point of a molecule in the DFT code, with a search for lower electronic states (4 atoms): 19 s on 8 vCPUs (Intel Xeon).", "RPBE single point of a molecule in the DFT code, with a search for lower electronic states (4 atoms): 11 s on 8 vCPUs (Intel Xeon).", "HSE06-D3(BJ) single point of a molecule in the DFT code, with a search for lower electronic states (4 atoms): 16 s on 8 vCPUs (AMD EPYC).", "ωB97M-V single point of a molecule in the DFT code, with a search for lower electronic states (4 atoms): 55 s on 8 vCPUs (Intel Xeon).", "HSE06-D3(BJ) single point, with a search for lower electronic states (95 atoms): 11 s on one H200.", "ωB97M-V single point, with a search for lower electronic states (95 atoms): 21 s on one H200.", "rev-vdW-DF2 single points on 3 structures in the DFT code, with a search for lower electronic states (99 atoms): 133 s on 16 vCPUs (Intel Xeon).", "RPBE single points on 3 structures in the DFT code, with a search for lower electronic states (99 atoms): 129 s on 16 vCPUs (AMD EPYC).", "HSE06-D3(BJ) single points on 3 structures in the DFT code, with a search for lower electronic states (99 atoms): 38 s on one H100.", "ωB97M-V single points on 3 structures in the DFT code, with a search for lower electronic states (99 atoms): 80 s on one H100.", "r²SCAN+rVV10 force constants by finite differences in the DFT code, 5 runs (95 to 99 atoms): 562 to 1,205 s each on 16 vCPUs (AMD EPYC, AMD EPYC 9755, Intel Xeon).", "r²SCAN+rVV10 force constants by finite differences in the DFT code (4 atoms): 55 s on 8 vCPUs (AMD EPYC).", "single points of a molecule or a capped cluster in HSE06-D3(BJ), ωB97M-V, r²SCAN+rVV10, in a triple-zeta basis, in the DFT code, 5 runs (4 to 16 atoms): 7 to 34 s each on 8 vCPUs (AMD EPYC, AMD EPYC 9755, Intel Xeon).", "CCSD(T) of a molecule or a capped cluster in a triple-zeta basis, with MP2 in a quadruple-zeta one, in the DFT code (12 atoms): 19 s on 16 vCPUs (AMD EPYC).", "CCSD(T) of a molecule or a capped cluster in a triple-zeta basis, with MP2 in a quadruple-zeta one, in the DFT code (4 atoms): 24 s on 8 vCPUs (Intel Xeon).", "CCSD(T) of a molecule or a capped cluster in a triple-zeta basis, with MP2 in a quadruple-zeta one, in the DFT code, 3 runs (16 atoms): 66 to 224 s each on 32 vCPUs (AMD EPYC, AMD EPYC 9755, Intel Xeon)."]}